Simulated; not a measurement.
{"formula": "AgAsSe2", "space_group": "R-3m", "property": "the gap and the moments in a hybrid functional", "method": {"name": "a hybrid functional, starting from the crystal as relaxed in r²SCAN", "program": "dft", "settings": {"hybrid": "r2SCAN0"}, "run_in": "r²SCAN0", "as_run": ["The DFT code calculated the crystal as relaxed in r²SCAN, with no atom moved, in r²SCAN0, which has 25% exact exchange at every range, with the rest of exchange and correlation from r²SCAN."], "in_general": "Bands and any moments are made self-consistent in the hybrid from the ground state's magnetic order, with atoms held and without spin–orbit coupling. The less a crystal screens, the more exact exchange it needs. In our tests against 125 nonmagnetic solids' measured gaps, HSE06 was mostly nearer where PBE0 gave under 5 eV, which averaged 0.5 too wide. PBE0 was nearer above. Beyond 6.5 eV both fell short. The DFT code gives the levels and the moments, and our own scripts find the band edges among them."}, "notes": ["The DFT code calculated the crystal as relaxed in r²SCAN, with no atom moved, in r²SCAN0, which has 25% exact exchange at every range, with the rest of exchange and correlation from r²SCAN."], "values": {"band_gap_by_r²SCAN0_in_eV": 1.04}, "structure": {"cell": {"a": 3.892, "c": 19.619}, "sites": [["Ag", "3a", 0, 0, 0], ["As", "3b", 0, 0, 0.5], ["Se", "6c", 0, 0, 0.2454]], "relaxed_in": "r²SCAN", "starting_structure": "a measured one from the Crystallography Open Database"}, "notes_on_the_results": {"notes": ["Band gap (r²SCAN0): 1.04 eV, indirect, from a point near k = (0.21, 0.21, 0) to a point near k = (0, 0.18, 0.35). The least direct gap is 1.90 eV, at a point near k = (0, 0.19, 0.19). r²SCAN's own gap is 0.11 eV, and its least direct gap is 0.94 eV. Here k is in the reciprocal axes of the conventional cell."]}, "run_times": {"this_calculation": ["r²SCAN0 single point (4 atoms, 196 k-points): 22 s on 16 vCPUs (Intel Xeon).", "r²SCAN0 single point with band energies, 3 runs (4 atoms, 196 k-points): from 43 s (bands at 10 k-points) to 71 s (bands at 11 k-points) on 16 vCPUs, summing to 2.7 min.", "Together these used 49 vCPU-minutes."]}}